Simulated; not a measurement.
{"formula": "TiV2Sb", "space_group": "P4_2/mmc", "property": "magnetic moments under pressure", "method": {"name": "r²SCAN, from cells of slightly less and more volume with the shape and atoms relaxed, at 0 K", "program": "dft", "known_error": "In our tests of r²SCAN on three strongly magnetic metals, the net moment's fall with pressure was within 12% of the measured one in two of them, but three times too small in YFe₂, and in 29 crystals whose d ln m/d ln V was 1 or more, another meta-GGA found no magnetic order in half, and typically differed by a factor of two in the rest."}, "notes": ["r²SCAN can give V, Cr or Mn moments that are too large, or that the real metal lacks, and may then make it far too soft. In one test, on ten metals in which a third or more of the atoms were of those elements and had at least 1 μB, three bulk moduli were 24 to 43% below the measured ones, and the rest within 18%.", "The values leave out spin–orbit coupling.", "The remaining notes are on the crystal's structure and ground state.", "r²SCAN can give a metal moments that are too large, or that the real one lacks, and can choose the wrong order."], "values": {"log_moment_slope_with_log_volume": 4.52, "hydrostatic_bulk_modulus_GPa": 112}, "structure": {"cell": {"a": 5.032, "c": 5.092}, "sites": [["Ti", "2e", 0, 0, 0.25], ["V", "4k", 0.2445, 0.5, 0.5], ["Sb", "2c", 0, 0.5, 0]], "relaxed_in": "r²SCAN", "starting_structure": "a calculated one from the Open Quantum Materials Database"}, "ground_state": {"method": "r²SCAN", "program": "dft", "energy_above_hull_meV_per_atom": 39, "magnetic_order": "antiferromagnetic"}, "notes_on_the_results": {"notes": ["With 2% less and more volume (steps of 0.02 in ln V), and the shape and atoms relaxed, in the same magnetic order, the pressure changes by +2.33 and −2.14 GPa, which is a bulk modulus of 112 GPa. Each 1% of volume changes a by 0.31% and c by 0.37%.", "The integral of the spin density's size, which is 0.87 μB per atom, changes by −9.58% when squeezed and by +8.50% when stretched, so d ln m/d ln V is 4.52."]}, "run_times": {"this_property": ["r²SCAN relaxation in a fixed cell, 5 runs (16 atoms, 384 k-points, spin-polarised): from 55 s (1 step) to 2.0 min (3 steps) on 16 vCPUs (Intel Xeon), summing to 6.9 min."]}}